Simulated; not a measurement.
{"formula": "Cd4As2I3", "space_group": "Pa-3", "property": "a calculation that gave no result", "of": "the gap in a hybrid made for molecules, with unscreened exchange at long range", "method": {"name": "a long-range corrected hybrid, starting from the crystal as relaxed in r²SCAN+rVV10", "program": "The DFT code and perhaps", "settings": {"hybrid": "CAM-B3LYP"}, "in_general": "CAM-B3LYP (Yanai et al., 2004) and LC-ωPBE (Vydrov and Scuseria, 2006) lack a crystal's screening. Spin–orbit coupling and zero-point motion are left out. Allowing for those, in our tests CAM-B3LYP's gaps were 1 to 3 eV too wide in semiconductors and main-group oxides, and LC-ωPBE's 4 to 5, reaching 5 and 7 with partly filled d shells. CAM-B3LYP was within about 1 eV in alkali halides and alkaline-earth fluorides. The DFT code gives the levels and the moments. Our own scripts find the band edges, taking levels between the k-mesh's points from a like hybrid of shorter range."}, "notes": ["Its times may leave out other runs that it had begun."], "structure": {"cell": {"a": 13.018}, "sites": [["Cd", "8c", 0.2174, 0.2174, 0.2174], ["Cd", "24d", 0.0003, 0.244, 0.5332], ["As", "8c", 0.1029, 0.1029, 0.1029], ["As", "8c", 0.4465, 0.4465, 0.4465], ["I", "24d", 0.0619, 0.7427, 0.6879]], "relaxed_in": "r²SCAN+rVV10", "starting_structure": "a measured one from the Crystallography Open Database"}, "notes_on_the_results": {"notes": ["The run of CAM-B3LYP didn't finish."]}, "run_times": {"this_calculation": ["CAM-B3LYP single point (72 atoms, 4 k-points): 22 min on 32 vCPUs (AMD EPYC).", "The DFT code, double-range-separated hybrid single point with band energies, unfinished (72 atoms, 4 k-points, bands at 1 k-point): 19 h on 32 vCPUs (Intel Xeon).", "Together these used 612 vCPU-hours."]}}